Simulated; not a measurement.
{"formula": "Sc5BiSb4", "space_group": "Immm", "property": "plasma frequency and Fermi velocity", "method": {"name": "r²SCAN+rVV10", "program": "The DFT code and BoltzTraP2 26.3.1", "known_error": "In our tests on 28 metals, its plasma frequencies missed the measured ones by 13% in the median and were mostly too high, most of all in the magnets Fe and FeSn, at 1.7 and 2.6 times the measured."}, "notes": ["BoltzTraP2 interpolated the bands from 166 irreducible k-points. The sums over the Fermi surface are at 300 K, without spin–orbit coupling. The plasma frequency is Drude's, unscreened. All electrons are taken to have one mean free path λ, which isn't calculated. Correlations that make electrons heavier are left out."], "values": {"plasma_frequency_eV": 2.68, "rms_fermi_velocity_1e5_m_per_s": 6.9, "resistivity_times_mean_free_path_1e-16_ohm_m2": 48.1, "lowest_plasma_frequency_eV": 2.67, "highest_plasma_frequency_eV": 2.7, "resistivity_times_mean_free_path_along_best_axis_1e-16_ohm_m2": 47.6, "resistivity_times_mean_free_path_along_worst_axis_1e-16_ohm_m2": 48.4}, "structure": {"cell": {"a": 4.162, "b": 5.887, "c": 20.79}, "sites": [["Sc", "2a", 0, 0, 0], ["Sc", "4i", 0, 0, 0.1994], ["Sc", "4i", 0, 0, 0.3973], ["Bi", "2d", 0.5, 0, 0.5], ["Sb", "4j", 0.5, 0, 0.0999], ["Sb", "4j", 0.5, 0, 0.2989]], "relaxed_in": "r²SCAN+rVV10", "starting_structure": "a calculated one from the Alexandria database"}, "ground_state": {"method": "r²SCAN+rVV10", "program": "dft", "energy_above_hull_meV_per_atom": 4, "magnetic_order": "none"}, "notes_on_the_results": {"notes": ["The plasma frequency is 2.70 eV along c, 2.68 along b and 2.67 along a, with a root mean square of 2.68. On their own k-mesh, these sums have 0.15 states per eV and atom at the Fermi level.", "The resistivity times λ is 47.6 × 10⁻¹⁶ Ω m² along b, 48.3 along c and 48.4 along a, with a harmonic mean of 48.1."]}, "run_times": {"this_property": ["r²SCAN+rVV10 single point with band energies, 3 runs (10 atoms, 240 k-points): from 12 s (bands at 65 k-points) to 20 s (bands at 320 k-points) on 16 vCPUs (AMD EPYC), summing to 45 s.", "BoltzTraP2, band interpolation and Boltzmann transport, 2 runs (10 atoms): 4 s (5 bands, 65 irreducible k-points) and 5 s (6 bands, 166 irreducible k-points) on 4 vCPUs (AMD EPYC).", "Together these used 13 vCPU-minutes."]}}